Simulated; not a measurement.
{"formula": "NaAgGa2S4", "space_group": "I-4", "property": "spin–orbit splittings at the band edges", "method": {"name": "r²SCAN with spin–orbit coupling", "program": "dft", "known_error": "In our tests on 11 semiconductors with no atom heavier than tellurium, r²SCAN's split-off energies were typically 5% under the measured ones (in Carrier and Wei, arXiv:cond-mat/0403409), while its gaps are usually too narrow, and its spin splittings have had only one test against measurement (Sakano et al., arXiv:1205.3005)."}, "notes": ["The bands, and so the gap, were made self-consistent with spin–orbit coupling, with no atom moved.", "Coordinates of k are in the reciprocal axes of the conventional cell.", "The remaining notes are on the crystal's structure and ground state.", "r²SCAN puts Cu's and Ag's filled d levels too high, so such a compound's gap is typically 0.6 to 1.1 eV too narrow, and can close."], "values": {"r²SCAN_gap_without_the_coupling_eV": 2.23, "r²SCAN_gap_with_the_coupling_eV": 2.21, "valence_top_at": "near k = (0.02, 0.6, 0)", "conduction_bottom_at": "Γ", "valence_spin_splitting_meV": 22, "conduction_spin_splitting_meV": 0, "conduction_spin_splitting_coefficient_α_eV_Å": "under 0.05"}, "structure": {"cell": {"a": 5.988, "c": 9.918}, "sites": [["Na", "2a", 0, 0, 0], ["Ag", "2c", 0, 0.5, 0.25], ["Ga", "2b", 0, 0, 0.5], ["Ga", "2d", 0, 0.5, 0.75], ["S", "8g", 0.1998, 0.2426, 0.629]], "relaxed_in": "r²SCAN", "starting_structure": "a calculated one from the Open Quantum Materials Database"}, "ground_state": {"method": "r²SCAN", "program": "dft", "energy_above_hull_meV_per_atom": 11, "magnetic_order": "none"}, "notes_on_the_results": {"notes": ["Without the coupling, neither edge is a threefold level that lies clear of the other bands, so no split-off energy is given.", "Spins at the valence edge: the band's two branches lie 22 meV apart. The edge is a valley away from the k-points at which time reversal makes them meet, so it has no linear coefficient. Of such points the band comes nearest to the edge at the zone-boundary point k = (0.5, 0, 0.5), 36 meV lower, near which its branches part by 2αk, with α of 0.06 eV Å roughly along [3 1 0] and under 0.05 across it.", "Spins at the conduction edge: the band's two branches lie within 1 meV of each other. Near Γ they have no splitting that is linear in k, or one with a coefficient under 0.05 eV Å. The fit gives about 0.029, which is too small to be resolved here."]}, "run_times": {"this_property": ["r²SCAN+SOC single point with band energies (8 atoms, 4×4×4 k-mesh, with a search for the band edges over many further k-points): 16 s on 16 vCPUs (AMD EPYC)."]}}